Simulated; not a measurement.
{"title": "H* → H(g), at a surface In atom on InP(001)-2×4 with mixed dimers", "sort": "desorption of a radical", "process": "epitaxy on InP from the vapour, or its doping, pretreatment or contamination", "equation": "H* → H(g)", "surface": "InP(001)-2×4 with mixed dimers: one In–P dimer on a whole layer of paired In atoms. It is clean but for the reacting site. The site is the two atoms of one dimer (In and P), of which the first bears H and the second nothing. The step takes place at the first of those two atoms. In the equation, * marks a group on the surface.", "series": [{"series": "desorption of a radical, as the reaction changes (crystal: InP; face: (001)-2×4 with mixed dimers; cover of the other sites: none; other atom's group: nothing; at a surface In atom)", "what_changes": "the reaction", "here": "H* → H(g)"}, {"series": "desorption of a radical, as the crystal changes (reaction: H* → H(g); face: (001)-2×4 with mixed dimers; cover of the other sites: none; other atom's group: nothing)", "what_changes": "the crystal", "here": "InP, at a surface In atom"}, {"series": "desorption of a radical, as the face changes (reaction: H* → H(g); crystal: InP; cover of the other sites: none; other atom's group: nothing; at a surface In atom)", "what_changes": "the face", "here": "(001)-2×4 with mixed dimers"}], "method": {"slab": "The slab has 7 atomic layers, and was built at the bulk's r²SCAN+rVV10 lattice constants. Its lowest two layers are held, as is the underside's ending of H on three dangling bonds in four. The top's reconstruction and cover were chosen, and weren't tested against others. For this record DFT relaxed all but the 56 held atoms of the slab's 125 (In₅₀P₅₀H₂₅), in a periodic cell of 16.65 by 16.65 Å at 90° (2.77 nm²) that is 25 Å high.", "dft": "Plane-wave PAW DFT in our DFT code, with a cutoff of 510 eV (around which the plane waves fade out), the single k-point (0.25, 0.25), Gaussian smearing of 0.02 eV and a dipole correction. Each gas is one molecule in a box, at the same cutoff. Structures were converged on r²SCAN+rVV10's own forces, to 0.03 eV/Å unless a doubt says otherwise, by our optimiser, in which a learned potential only chooses the next point. Each energy is then a single point with a search for lower electronic states, magnetic ones included. The values in HSE06-D3(BJ), rev-vdW-DF2, RPBE and ωB97M-V are such single points on r²SCAN+rVV10's structures, and not those methods' own minima or saddles. RPBE has no dispersion term, so can put a state that dispersion binds, as it does a large adsorbed molecule, far too high.", "search": "Where a state's sites or forms were searched, that was done with the potential PET-MAD (PET-MAD-S 1.6, learned from r²SCAN without spin), with D3(BJ) added. DFT relaxed the lowest few, and its lowest is given, passing over any that were seen to have split or swapped atoms. A lower form may exist.", "warnings": "The optimiser's points go through the program's interface for dynamics, which can warn of a trajectory's energy whenever the search jumps to an unrelated structure. A real change of electronic state at a given structure shows against its single point, and is then listed as a doubt."}, "known_errors": ["Too few measurements were found to check this sort of step. Against the measured barrier to methyl's desorption from GaAs(001), whose face and coverage needn't be ours, r²SCAN+rVV10 was 0.37 eV too low (19% of its size). On the same structures the error was 0.26 eV (13%) in HSE06-D3(BJ), 0.36 eV (18%) in rev-vdW-DF2, 0.74 eV (38%) in RPBE.", "On our structures, mostly of non-metals, VASP's single points repeated 133 of r²SCAN+rVV10's barriers to 0.008 eV on average (1% of their mean size), and 159 reaction energies to 0.012 eV (1%). A finer k-mesh moved such values by under 0.01 eV on average (under 1%), and by 0.17 eV at most.", "Energies are electronic ones, extrapolated to no smearing, with no zero-point, thermal or entropy terms and no spin–orbit coupling. They hold for this slab and coverage, and the slab's size wasn't varied for this case."], "values": [{"quantity": "desorption energy", "definition": "The energy that it takes to break the In–H bond and carry the radical to the gas, with the surface relaxed before and after. No path between the two was calculated.", "eV": {"r²SCAN+rVV10": 1.53, "HSE06-D3(BJ)": 1.37, "rev-vdW-DF2": 1.67, "RPBE": 1.55}, "agreement": "The slab's 3 methods with dispersion agree on the sign, and span 0.30 eV, or 20% of r²SCAN+rVV10's value. RPBE, without dispersion, has the same sign as r²SCAN+rVV10."}], "notes": ["rev-vdW-DF2's values are less sure, since the program warned of the state “the surface before” (unconfirmed state).", "RPBE's values are less sure, since the program warned of the state “the surface before” (unconfirmed state)."], "states": {"about": "All of these are r²SCAN+rVV10's, unless a key names another method. An atom's number is its place in the cell, and a bonded neighbour is any atom within about 1.3 times the sum of the covalent radii, which at a saddle can be a mere contact. Atoms' moments are Hirshfeld's. A slab's gap and edges are those of the whole thin slab at its k-points, surface states and underside included, so they aren't the material's own. Those points omit Γ, so they can overstate even the slab's gap, and serve only to compare states. The dipole is the whole cell's, and is positive where its positive end is on top.", "each": [{"state": "the surface before", "formula": "In₅₀P₅₀H₂₅", "forms_relaxed_by_dft": 2, "bonded_neighbours_Å": {"In2": "H125 1.74, P3 2.60, In11 2.94, In10 2.98", "H125": "In2 1.74"}, "bader_charges_e": {"In2": 0.62, "H125": -0.36}, "moments_muB": {"cell": 1.0, "In2": 0.15, "In10": 0.15, "In11": 0.12}, "gap_eV": {"r²SCAN+rVV10": 0.25, "HSE06-D3(BJ)": 0.47}, "band_edges_from_the_vacuum_eV": {"r²SCAN+rVV10": {"highest_filled": -4.87, "lowest_empty": -4.62}, "HSE06-D3(BJ)": {"highest_filled": -4.98, "lowest_empty": -4.51}}, "dipole_e_Å": -0.08, "positions_Å": "In2 8.40 7.45 16.09; P3 8.40 10.04 15.86; In10 6.28 6.30 14.34; In11 10.49 6.34 14.34; H125 8.35 6.98 17.76"}, {"state": "the surface after", "formula": "In₅₀P₅₀H₂₄", "forms_relaxed_by_dft": 2, "bonded_neighbours_Å": {"In2": "P3 2.56, In11 2.82, In10 2.82"}, "bader_charges_e": {"In2": 0.45}, "gap_eV": {"r²SCAN+rVV10": 1.38, "HSE06-D3(BJ)": 1.7}, "band_edges_from_the_vacuum_eV": {"r²SCAN+rVV10": {"highest_filled": -4.67, "lowest_empty": -3.29}, "HSE06-D3(BJ)": {"highest_filled": -4.77, "lowest_empty": -3.07}}, "dipole_e_Å": 0.25, "positions_Å": "In2 8.38 7.44 15.47; P3 8.39 9.98 15.83; In10 6.03 6.27 14.45; In11 10.75 6.30 14.44"}, {"state": "H in the gas", "formula": "H", "bonded_neighbours_Å": {"H1": "none"}, "bader_charges_e": {"H1": 0.0}, "moments_muB": {"molecule": 1.0, "H1": 1.0}}]}, "run_times": ["relaxations with the learned potential PET-MAD and D3(BJ), 2 runs (124 to 125 atoms): 37 to 43 s each on 8 vCPUs (AMD EPYC, Intel Xeon).", "r²SCAN+rVV10 relaxation in our DFT code, with the learned potential PET-MAD choosing the steps, 4 runs (124 to 125 atoms): 167 to 1,676 s each on 16 vCPUs (AMD EPYC, Intel Xeon).", "r²SCAN+rVV10 single point in our DFT code, with a search for lower electronic states, 4 runs (124 to 125 atoms): 170 to 923 s each on 16 vCPUs (AMD EPYC, Intel Xeon).", "rev-vdW-DF2 single point in our DFT code, with a search for lower electronic states, 2 runs (124 to 125 atoms): 547 to 1,340 s each on 16 vCPUs (Intel Xeon).", "RPBE single point in our DFT code, with a search for lower electronic states, 2 runs (124 to 125 atoms): 183 to 661 s each on 16 vCPUs (Intel Xeon).", "HSE06-D3(BJ) single point in our DFT code, with a search for lower electronic states (125 atoms): 31 s on one H100.", "HSE06-D3(BJ) single point in our DFT code, with a search for lower electronic states (124 atoms): 882 s on 16 vCPUs (AMD EPYC 9R45).", "a run of our DFT code that needed more memory (124 atoms): 896 s on 16 vCPUs (AMD EPYC).", "ωB97M-V single point in our DFT code, with a search for lower electronic states (124 atoms): 3,692 s on 32 vCPUs (Intel Xeon).", "r²SCAN+rVV10 relaxation of a molecule in our DFT code, with the learned potential PET-MAD choosing the steps (1 atoms): 35 s on 8 vCPUs (AMD EPYC).", "r²SCAN+rVV10 single point of a molecule in our DFT code, with a search for lower electronic states (1 atoms): 34 s on 8 vCPUs (AMD EPYC).", "rev-vdW-DF2 single point of a molecule in our DFT code, with a search for lower electronic states (1 atoms): 10 s on 8 vCPUs (AMD EPYC).", "RPBE single point of a molecule in our DFT code, with a search for lower electronic states (1 atoms): 7 s on 8 vCPUs (AMD EPYC).", "HSE06-D3(BJ) single point of a molecule in our DFT code, with a search for lower electronic states (1 atoms): 8 s on 8 vCPUs (AMD EPYC).", "ωB97M-V single point of a molecule in our DFT code, with a search for lower electronic states (1 atoms): 18 s on 8 vCPUs (AMD EPYC)."]}